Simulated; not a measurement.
{"material": "amorphous Zn₀.₈La₀.₂O₁.₁ on monolayer MoSe₂", "family": "amorphous insulators on monolayer channels", "design": {"channel": "MoSe2", "host": "Zn", "guest": "La", "share": 0.2, "nitrogen": 0}, "what": "one periodic stack of amorphous Zn₀.₈La₀.₂O₁.₁ and monolayer MoSe₂, with two interfaces", "formula": "La14Mo12Zn56H8O81Se24", "method": "A stack is periodic, with one perfect trigonal prismatic sheet of 12 formula units between the two faces of a film of the insulator. The film was melted and quenched alone by the learned potential PET-MAD, with every mass set to 25 u, and four hydrogens on each face, which extra anions balance (two H₂O in an oxide). Restraints kept it within 21 Å, the anions apart, and each hydrogen on an anion near its face. That potential, with D3's dispersion, laid the sheet on the film and set the stack's height. Then r²SCAN+rVV10 relaxed its atoms for up to about eight steps at Γ, and r²SCAN at one other k-point lined up the sheet and the film's middle by the potentials at their atoms. The insulator's edges are medians over 6 cells of the glass alone, which PET-MAD quenched and r²SCAN relaxed. They are from PBE0 with 1/ε∞ of exact exchange, in one snapshot of PET-MAD's zero-point and 300 K vibrations. The sheet is cut from the 2H crystal, as r²SCAN+rVV10 relaxes that. Its edges are the free sheet's in HSE06, each moved as spin–orbit coupling moves r²SCAN's. The code is our DFT code, but for the crystal, the spin–orbit shifts and the glass's ε∞, which are VASP's.", "check_against_measurements": {"summary": "This method failed its check, against 20 barriers for holes by photoemission on MoS₂ and WS₂ of one or more layers. A change of insulator was 1.31 eV off (root mean square), where 0.5 was allowed and predicting no change gives 1.28. The values were 1.0 eV off, and the worst, one each of TiO₂ and ZnO, 2.5 eV. Three changes of channel on silica were 0.95 eV off, against 0.57. Six conduction edges by internal photoemission were from 0.4 eV too low to 1.4 eV too high. These figures are from before hydrogen was tethered to the anions in the melt. The channel's gap, which the barrier for electrons subtracts, is unchecked, as are the density, the permittivity and the bonds.", "properties": {}}, "caveats": ["The barriers rest on the dipoles of the film's faces, which the potential and the assumed amount of hydrogen set, and the standard errors leave that out. The potential feels no long-range field, and nothing keeps a film unpolarised. So a stack's barriers are for the film's middle, between faces whose own can differ by 2 eV. An insulator that is grown on a sheet may meet it quite differently, and its screening of the sheet's gap isn't included.", "A stack has a gap if r²SCAN gives it over 0.3 eV at its one k-point. The others are averaged in, and the mean is unsound if they are the majority.", "By our own rule, a cell is partly crystallised if its cations' strongest Bragg peak is over half a perfect crystal's. Glassy ones have 0.15 to 0.4 of it, and some lie between.", "The hybrid's gaps of these glasses can miss those of real films by about 2 eV either way. Silica's is 9.9 eV against a measured 8.9 (Afanas'ev and Stesmans, 2000).", "The quick quench leaves defects in some films, such as molecules of water, or silicon with under four anions."], "this_stack": {"electron_barrier_ev": 1.026, "hole_barrier_ev": 0.812, "r2scan_gap_at_one_k_point_ev": 1.372}, "mean_of_all_stacks": {"electron_barrier_ev": 1.01, "hole_barrier_ev": 0.829, "percent_with_a_gap": 100.0}, "partly_crystallised": false, "strongest_bragg_peak_of_the_cations": 0.209, "closest_pair_across_without_hydrogen": {"atoms": "Se–Zn", "angstrom": 2.84}, "hydrogens_on_no_anion": 0, "oxygens_with_two_or_more_hydrogens": 0, "quench_ps": 15.3, "structure_from_learned_potential": {"lattice_angstrom": [[11.46, 0.0, 0.0], [-5.73, 9.924, 0.0], [0.0, 0.0, 26.095]], "sites_fractional": [["Mo", 0.1567, 0.6621, 0.053], ["Se", 0.8229, 0.3288, 0.9888], ["Se", 0.8213, 0.3292, 0.1133], ["Mo", 0.3244, 0.995, 0.0533], ["Se", 0.9912, 0.6638, 0.9898], ["Se", 0.9888, 0.6607, 0.1167], ["Mo", 0.1568, 0.1638, 0.0557], ["Se", 0.8201, 0.8288, 0.9915], ["Se", 0.8206, 0.8276, 0.1169], ["Mo", 0.3226, 0.4971, 0.0548], ["Se", 0.9916, 0.1619, 0.9908], ["Se", 0.9878, 0.1651, 0.1169], ["Mo", 0.4883, 0.8285, 0.0534], ["Se", 0.1587, 0.4962, 0.9894], ["Se", 0.1543, 0.4964, 0.1172], ["Mo", 0.4918, 0.33, 0.0545], ["Se", 0.1554, 0.9976, 0.9918], ["Se", 0.1575, 0.9936, 0.1165], ["Mo", 0.6536, 0.66, 0.054], ["Se", 0.3243, 0.3307, 0.9931], ["Se", 0.3248, 0.3304, 0.1187], ["Mo", 0.8223, 0.9966, 0.0541], ["Se", 0.4882, 0.6613, 0.9904], ["Se", 0.4889, 0.6638, 0.1172], ["Mo", 0.6549, 0.1613, 0.0518], ["Se", 0.3232, 0.8289, 0.9892], ["Se", 0.3216, 0.8282, 0.117], ["Mo", 0.8218, 0.4966, 0.0521], ["Se", 0.4882, 0.1629, 0.9894], ["Se", 0.4909, 0.1609, 0.1169], ["Mo", 0.9882, 0.8275, 0.0541], ["Se", 0.6539, 0.4952, 0.9895], ["Se", 0.658, 0.4963, 0.1175], ["Mo", 0.9909, 0.3309, 0.0525], ["Se", 0.6563, 0.994, 0.9893], ["Se", 0.6546, 0.9963, 0.1164], ["O", 0.9025, 0.1468, 0.6786], ["Zn", 0.1419, 0.971, 0.4587], ["Zn", 0.4003, 0.6521, 0.5784], ["Zn", 0.7728, 0.9524, 0.6949], ["La", 0.482, 0.1719, 0.4914], ["Zn", 0.113, 0.7788, 0.8827], ["O", 0.2314, 0.9629, 0.8721], ["La", 0.6324, 0.1051, 0.2427], ["O", 0.1578, 0.247, 0.6261], ["O", 0.637, 0.7891, 0.6557], ["Zn", 0.4955, 0.7758, 0.282], ["Zn", 0.4839, 0.9719, 0.5793], ["O", 0.2487, 0.8131, 0.336], ["Zn", 0.1165, 0.0107, 0.3404], ["O", 0.5156, 0.0796, 0.3234], ["Zn", 0.2367, 0.6424, 0.3576], ["Zn", 0.25, 0.0511, 0.5727], ["O", 0.4619, 0.4344, 0.2831], ["O", 0.4234, 0.5716, 0.7487], ["O", 0.7905, 0.0358, 0.2509], ["O", 0.5925, 0.367, 0.37], ["O", 0.1077, 0.9543, 0.6204], ["O", 0.6982, 0.5421, 0.4845], ["Zn", 0.2506, 0.3768, 0.8583], ["La", 0.2995, 0.6406, 0.8051], ["Zn", 0.8716, 0.8536, 0.3963], ["La", 0.6581, 0.3093, 0.7942], ["O", 0.8186, 0.2318, 0.3365], ["O", 0.8907, 0.483, 0.8103], ["O", 0.9327, 0.4384, 0.4995], ["O", 0.8758, 0.0343, 0.5652], ["Zn", 0.3469, 0.9371, 0.2833], ["O", 0.3599, 0.7923, 0.7214], ["O", 0.9319, 0.9891, 0.3423], ["O", 0.5385, 0.8433, 0.5574], ["Zn", 0.7233, 0.5219, 0.4115], ["O", 0.1251, 0.3648, 0.8066], ["O", 0.7547, 0.4305, 0.5865], ["O", 0.9544, 0.6647, 0.7046], ["O", 0.3826, 0.6264, 0.33], ["O", 0.9074, 0.165, 0.4617], ["Zn", 0.1524, 0.9959, 0.2276], ["La", 0.556, 0.6981, 0.3926], ["La", 0.6943, 0.0088, 0.4832], ["O", 0.5919, 0.1514, 0.8598], ["O", 0.4559, 0.1046, 0.755], ["O", 0.8693, 0.7663, 0.7789], ["Zn", 0.0953, 0.4559, 0.5381], ["Zn", 0.4754, 0.7095, 0.6956], ["Zn", 0.3147, 0.9107, 0.7723], ["Zn", 0.9702, 0.1868, 0.8253], ["O", 0.1775, 0.9241, 0.7374], ["Zn", 0.9709, 0.1353, 0.2221], ["O", 0.0688, 0.5009, 0.328], ["Zn", 0.9652, 0.905, 0.5693], ["Zn", 0.9857, 0.4057, 0.7766], ["O", 0.6493, 0.9873, 0.7341], ["Zn", 0.3006, 0.8791, 0.4061], ["O", 0.637, 0.8939, 0.3406], ["O", 0.4118, 0.3183, 0.6971], ["Zn", 0.4134, 0.0323, 0.8664], ["Zn", 0.85, 0.5472, 0.5293], ["O", 0.6408, 0.1476, 0.4273], ["O", 0.3839, 0.5531, 0.8634], ["O", 0.7526, 0.8421, 0.4519], ["O", 0.2469, 0.6396, 0.5378], ["O", 0.8975, 0.5392, 0.4025], ["Zn", 0.1754, 0.7635, 0.5548], ["O", 0.7286, 0.3154, 0.7016], ["Zn", 0.6534, 0.4856, 0.306], ["O", 0.4004, 0.8692, 0.8279], ["Zn", 0.1044, 0.8277, 0.6728], ["Zn", 0.8153, 0.0605, 0.3275], ["O", 0.8332, 0.2187, 0.788], ["O", 0.4788, 0.0587, 0.6401], ["O", 0.9672, 0.3574, 0.5935], ["O", 0.5829, 0.691, 0.2431], ["Zn", 0.5529, 0.9857, 0.3763], ["O", 0.4586, 0.8884, 0.2421], ["O", 0.0989, 0.4987, 0.7178], ["O", 0.4709, 0.8559, 0.4327], ["O", 0.1933, 0.6823, 0.4279], ["Zn", 0.953, 0.3533, 0.2839], ["O", 0.3256, 0.9503, 0.5374], ["O", 0.3221, 0.0506, 0.4267], ["O", 0.3354, 0.0686, 0.2378], ["O", 0.9739, 0.0201, 0.8224], ["O", 0.3971, 0.2335, 0.5676], ["Zn", 0.7835, 0.1855, 0.7152], ["Zn", 0.5095, 0.4902, 0.5007], ["Zn", 0.3971, 0.2421, 0.39], ["Zn", 0.8059, 0.3012, 0.551], ["O", 0.6683, 0.552, 0.6768], ["O", 0.5925, 0.4712, 0.8014], ["La", 0.994, 0.6685, 0.3261], ["Zn", 0.2992, 0.3361, 0.5753], ["O", 0.6478, 0.7868, 0.8428], ["Zn", 0.4967, 0.9892, 0.7026], ["O", 0.8123, 0.6165, 0.2734], ["Zn", 0.5535, 0.5964, 0.8329], ["Zn", 0.4123, 0.2351, 0.2738], ["O", 0.0763, 0.2968, 0.2562], ["O", 0.1514, 0.148, 0.7334], ["O", 0.6114, 0.3092, 0.2646], ["Zn", 0.3404, 0.696, 0.4733], ["O", 0.4053, 0.3239, 0.457], ["O", 0.0442, 0.8549, 0.4031], ["La", 0.5545, 0.2923, 0.6396], ["O", 0.1154, 0.6283, 0.8594], ["La", 0.6545, 0.9927, 0.8278], ["Zn", 0.8134, 0.7185, 0.7036], ["Zn", 0.2266, 0.661, 0.673], ["Zn", 0.0243, 0.9567, 0.7586], ["O", 0.6392, 0.1399, 0.5407], ["O", 0.1271, 0.7047, 0.6256], ["Zn", 0.0721, 0.0746, 0.6648], ["Zn", 0.2699, 0.3872, 0.4555], ["O", 0.7374, 0.6713, 0.367], ["O", 0.1633, 0.3716, 0.3986], ["O", 0.2758, 0.1902, 0.3328], ["O", 0.3311, 0.5827, 0.6463], ["Zn", 0.6284, 0.6215, 0.6169], ["Zn", 0.7663, 0.7309, 0.5006], ["O", 0.9582, 0.8135, 0.8869], ["Zn", 0.0265, 0.1516, 0.5077], ["O", 0.8484, 0.1229, 0.8854], ["Zn", 0.8273, 0.83, 0.8397], ["Zn", 0.7069, 0.8848, 0.5909], ["Zn", 0.5346, 0.4867, 0.733], ["Zn", 0.3155, 0.1398, 0.7321], ["O", 0.1748, 0.3386, 0.5214], ["La", 0.9197, 0.4861, 0.6559], ["Zn", 0.9666, 0.1953, 0.6096], ["Zn", 0.1085, 0.0271, 0.8668], ["O", 0.4734, 0.5213, 0.571], ["O", 0.0049, 0.7296, 0.5168], ["O", 0.2209, 0.2141, 0.8848], ["Zn", 0.6569, 0.2414, 0.3595], ["O", 0.4222, 0.58, 0.4631], ["La", 0.8291, 0.8298, 0.265], ["Zn", 0.0258, 0.6725, 0.4494], ["La", 0.9535, 0.3573, 0.415], ["O", 0.1025, 0.0338, 0.5179], ["O", 0.0611, 0.8752, 0.2869], ["O", 0.8407, 0.3415, 0.2281], ["O", 0.7787, 0.7561, 0.5722], ["La", 0.2196, 0.3711, 0.7044], ["O", 0.9134, 0.91, 0.6924], ["O", 0.9932, 0.9864, 0.2077], ["Zn", 0.9188, 0.6359, 0.778], ["La", 0.2351, 0.3847, 0.3169], ["H", 0.4927, 0.5111, 0.2593], ["H", 0.6712, 0.3638, 0.2372], ["H", 0.8985, 0.3839, 0.1992], ["H", 0.5573, 0.6918, 0.2078], ["H", 0.8329, 0.1921, 0.899], ["H", 0.2783, 0.2283, 0.9139], ["H", 0.0214, 0.5611, 0.8494], ["H", 0.924, 0.8006, 0.9215]]}, "structure_after_r2scan": {"lattice_angstrom": [[11.46, 0.0, 0.0], [-5.73, 9.924, 0.0], [0.0, 0.0, 26.095]], "sites_fractional": [["Mo", 0.1704, 0.6939, 0.051], ["Se", 0.8358, 0.3604, 0.985], ["Se", 0.8345, 0.3617, 0.1106], ["Mo", 0.3356, 0.0268, 0.0504], ["Se", 0.006, 0.6954, 0.9877], ["Se", 0.001, 0.6922, 0.1142], ["Mo", 0.1689, 0.1942, 0.0526], ["Se", 0.8338, 0.8616, 0.9877], ["Se", 0.8328, 0.8588, 0.1144], ["Mo", 0.3351, 0.5278, 0.0516], ["Se", 0.0043, 0.1933, 0.9874], ["Se", 0.0007, 0.1955, 0.1148], ["Mo", 0.5016, 0.8605, 0.0511], ["Se", 0.171, 0.5279, 0.9866], ["Se", 0.1674, 0.5266, 0.115], ["Mo", 0.5026, 0.3608, 0.0509], ["Se", 0.167, 0.0283, 0.9884], ["Se", 0.17, 0.0255, 0.1145], ["Mo", 0.6667, 0.6928, 0.0503], ["Se", 0.3345, 0.3613, 0.9886], ["Se", 0.3374, 0.3617, 0.1157], ["Mo", 0.835, 0.0281, 0.0512], ["Se", 0.5001, 0.6933, 0.9867], ["Se", 0.502, 0.6946, 0.1146], ["Mo", 0.6673, 0.1932, 0.0489], ["Se", 0.3366, 0.8606, 0.9867], ["Se", 0.3353, 0.8609, 0.115], ["Mo", 0.8347, 0.528, 0.0489], ["Se", 0.4998, 0.1939, 0.986], ["Se", 0.5029, 0.1934, 0.1142], ["Mo", 0.0013, 0.8604, 0.0513], ["Se", 0.6666, 0.5272, 0.9859], ["Se", 0.67, 0.5276, 0.1141], ["Mo", 0.0032, 0.3613, 0.0497], ["Se", 0.6679, 0.0251, 0.9867], ["Se", 0.6678, 0.0292, 0.1143], ["O", 0.905, 0.1472, 0.6804], ["Zn", 0.1368, 0.9675, 0.4562], ["Zn", 0.4024, 0.6502, 0.5807], ["Zn", 0.7807, 0.9519, 0.6957], ["La", 0.4811, 0.167, 0.4905], ["Zn", 0.1112, 0.7686, 0.8805], ["O", 0.2308, 0.9534, 0.8784], ["La", 0.6172, 0.0922, 0.2468], ["O", 0.155, 0.2383, 0.626], ["O", 0.6432, 0.7832, 0.6565], ["Zn", 0.4809, 0.7678, 0.2808], ["Zn", 0.4938, 0.9722, 0.58], ["O", 0.2385, 0.8031, 0.3393], ["Zn", 0.1056, 0.0069, 0.3392], ["O", 0.4958, 0.0723, 0.3263], ["Zn", 0.2196, 0.6267, 0.3595], ["Zn", 0.2547, 0.0444, 0.5731], ["O", 0.4611, 0.4326, 0.2846], ["O", 0.4314, 0.5649, 0.7529], ["O", 0.7803, 0.0268, 0.2459], ["O", 0.5801, 0.3606, 0.376], ["O", 0.1132, 0.9397, 0.6203], ["O", 0.6875, 0.5431, 0.4896], ["Zn", 0.2574, 0.3678, 0.8578], ["La", 0.2975, 0.6284, 0.8073], ["Zn", 0.8556, 0.847, 0.3941], ["La", 0.658, 0.3012, 0.7975], ["O", 0.801, 0.2177, 0.3309], ["O", 0.8908, 0.4784, 0.809], ["O", 0.948, 0.4262, 0.4956], ["O", 0.8622, 0.0391, 0.5625], ["Zn", 0.3289, 0.9294, 0.286], ["O", 0.3668, 0.7846, 0.7252], ["O", 0.9123, 0.9718, 0.3355], ["O", 0.5456, 0.8396, 0.5593], ["Zn", 0.714, 0.5127, 0.4178], ["O", 0.1259, 0.3539, 0.8088], ["O", 0.7581, 0.4284, 0.5906], ["O", 0.9487, 0.657, 0.7022], ["O", 0.3661, 0.6165, 0.328], ["O", 0.9094, 0.1492, 0.457], ["Zn", 0.159, 0.0073, 0.2278], ["La", 0.5408, 0.6958, 0.3904], ["La", 0.696, 0.0122, 0.4851], ["O", 0.5912, 0.1403, 0.8634], ["O", 0.4569, 0.0935, 0.7579], ["O", 0.8607, 0.7577, 0.7754], ["Zn", 0.1017, 0.4435, 0.5377], ["Zn", 0.485, 0.7044, 0.6997], ["Zn", 0.3166, 0.9002, 0.7748], ["Zn", 0.9705, 0.1771, 0.8264], ["O", 0.1763, 0.9101, 0.7411], ["Zn", 0.9625, 0.1365, 0.2214], ["O", 0.047, 0.4964, 0.3289], ["Zn", 0.9805, 0.8617, 0.5643], ["Zn", 0.9858, 0.3956, 0.779], ["O", 0.6523, 0.9784, 0.735], ["Zn", 0.2936, 0.8674, 0.4093], ["O", 0.6183, 0.8911, 0.3376], ["O", 0.4119, 0.3065, 0.699], ["Zn", 0.412, 0.0192, 0.869], ["Zn", 0.8213, 0.5759, 0.5463], ["O", 0.6472, 0.15, 0.4266], ["O", 0.3859, 0.5453, 0.8658], ["O", 0.7363, 0.8396, 0.4489], ["O", 0.2495, 0.6305, 0.5397], ["O", 0.887, 0.5298, 0.4083], ["Zn", 0.188, 0.7583, 0.5597], ["O", 0.7294, 0.3105, 0.7042], ["Zn", 0.6507, 0.4963, 0.3133], ["O", 0.3982, 0.8575, 0.8314], ["Zn", 0.1107, 0.8182, 0.675], ["Zn", 0.8007, 0.0481, 0.3235], ["O", 0.8327, 0.2103, 0.7906], ["O", 0.4819, 0.0509, 0.6422], ["O", 0.971, 0.3567, 0.5935], ["O", 0.5795, 0.6911, 0.2431], ["Zn", 0.5476, 0.9874, 0.3786], ["O", 0.4398, 0.8803, 0.2422], ["O", 0.1064, 0.4922, 0.7219], ["O", 0.4661, 0.8539, 0.4348], ["O", 0.1838, 0.6728, 0.4312], ["Zn", 0.9407, 0.3542, 0.2816], ["O", 0.3312, 0.9433, 0.5391], ["O", 0.3181, 0.0415, 0.4278], ["O", 0.3415, 0.0742, 0.2383], ["O", 0.9764, 0.0117, 0.8223], ["O", 0.3989, 0.2273, 0.569], ["Zn", 0.7821, 0.179, 0.7173], ["Zn", 0.4931, 0.4777, 0.4992], ["Zn", 0.3855, 0.2294, 0.3912], ["Zn", 0.8134, 0.3155, 0.5482], ["O", 0.6609, 0.5433, 0.6759], ["O", 0.5922, 0.4604, 0.8032], ["La", 0.9884, 0.6741, 0.3353], ["Zn", 0.2955, 0.3237, 0.574], ["O", 0.647, 0.7809, 0.843], ["Zn", 0.4981, 0.9801, 0.7043], ["O", 0.8123, 0.622, 0.2779], ["Zn", 0.5525, 0.591, 0.8299], ["Zn", 0.4191, 0.2348, 0.2785], ["O", 0.0664, 0.2998, 0.2543], ["O", 0.1514, 0.135, 0.7319], ["O", 0.62, 0.3135, 0.2767], ["Zn", 0.3365, 0.6892, 0.4741], ["O", 0.3902, 0.3089, 0.459], ["O", 0.0361, 0.8713, 0.3986], ["La", 0.5565, 0.2836, 0.6409], ["O", 0.1116, 0.6151, 0.8615], ["La", 0.6509, 0.9818, 0.8277], ["Zn", 0.8096, 0.7125, 0.699], ["Zn", 0.2353, 0.6524, 0.6768], ["Zn", 0.0213, 0.9462, 0.7567], ["O", 0.6424, 0.1491, 0.5419], ["O", 0.1369, 0.6957, 0.6298], ["Zn", 0.0768, 0.0639, 0.6611], ["Zn", 0.256, 0.3735, 0.4527], ["O", 0.7175, 0.655, 0.3715], ["O", 0.1558, 0.3691, 0.3952], ["O", 0.2677, 0.1859, 0.3329], ["O", 0.3425, 0.5777, 0.6497], ["Zn", 0.6119, 0.6105, 0.6182], ["Zn", 0.7338, 0.7304, 0.5001], ["O", 0.9524, 0.7974, 0.8831], ["Zn", 0.0179, 0.1331, 0.5089], ["O", 0.8478, 0.1124, 0.8865], ["Zn", 0.826, 0.8225, 0.8376], ["Zn", 0.7171, 0.8829, 0.5931], ["Zn", 0.5371, 0.475, 0.7343], ["Zn", 0.3153, 0.1268, 0.7338], ["O", 0.171, 0.3213, 0.5204], ["La", 0.9278, 0.476, 0.6582], ["Zn", 0.9615, 0.1898, 0.6101], ["Zn", 0.1125, 0.0194, 0.8646], ["O", 0.4666, 0.5142, 0.57], ["O", 0.0053, 0.7136, 0.5269], ["O", 0.2388, 0.2065, 0.8815], ["Zn", 0.6465, 0.2413, 0.3561], ["O", 0.4118, 0.5693, 0.46], ["La", 0.834, 0.8285, 0.2575], ["Zn", 0.0097, 0.6105, 0.4666], ["La", 0.936, 0.3352, 0.4106], ["O", 0.097, 0.0162, 0.519], ["O", 0.0659, 0.8773, 0.2832], ["O", 0.8204, 0.3272, 0.2257], ["O", 0.7822, 0.7397, 0.5706], ["La", 0.2209, 0.3588, 0.7049], ["O", 0.9169, 0.9053, 0.6893], ["O", 0.0037, 0.0009, 0.2029], ["Zn", 0.9115, 0.6274, 0.7753], ["La", 0.2292, 0.3773, 0.3141], ["H", 0.4908, 0.5064, 0.2596], ["H", 0.6904, 0.3582, 0.2507], ["H", 0.8707, 0.3829, 0.1973], ["H", 0.5549, 0.6938, 0.2078], ["H", 0.8287, 0.1824, 0.8964], ["H", 0.3152, 0.2163, 0.9005], ["H", 0.0181, 0.5522, 0.8492], ["H", 0.9151, 0.7784, 0.9173]]}, "definitions": "The barrier for holes is the channel's valence edge less the insulator's, and that for electrons is the insulator's conduction edge less the channel's. By our own rule, the glass's valence edge passes over one filled level for every 20 anions, which in oxides usually puts it 0.2 to 0.7 eV under the highest, and with nitrogen can put it further. Its conduction edge passes over up to as many empty levels that are spread over fewer than ten atoms.", "run_times": ["r²SCAN and HSE06 on the channel in our DFT code, 2 runs (3 to 12 atoms): 10 to 58 s each on 16 vCPUs (AMD EPYC).", "melt, quench and vibrations of the glass with PET-MAD, 6 runs (126 atoms): 1,980 to 3,028 s each on 4 vCPUs (AMD EPYC).", "r²SCAN relaxation of the glass in our DFT code, 6 runs (126 atoms): 146 to 790 s each on 16 vCPUs (AMD EPYC).", "levels of the glass in our DFT code, once with HSE06 and twice with dielectric-dependent PBE0, 6 runs (126 atoms): 514 to 876 s each on 16 vCPUs (AMD EPYC).", "melt and quench of the film with PET-MAD, 16 runs (159 atoms): 1,170 to 3,720 s each on 4 vCPUs (AMD EPYC, Intel Xeon).", "relaxation of the sheet on the film with PET-MAD and D3, 16 runs (195 atoms): 300 to 738 s each on 4 vCPUs (AMD EPYC, Intel Xeon).", "r²SCAN+rVV10 relaxation of the stack in our DFT code, 16 runs (195 atoms): 84 to 333 s each on 16 vCPUs (AMD EPYC, Intel Xeon)."]}